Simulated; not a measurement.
{"material": "amorphous Lu₀.₇Al₀.₃O₁.₅ on 4H-SiC", "family": "amorphous insulators on GaN and silicon carbide", "design": {"channel": "4H-SiC", "host": "Lu", "guest": "Al", "share": 0.3, "nitrogen": 0}, "what": "one cell of amorphous Lu₀.₇Al₀.₃O₁.₅", "formula": "Al12Lu28O60", "method": "Quenched from the melt with the learned potential PET-MAD, which also gave the vibrations, and relaxed with its cell in r²SCAN (our DFT code). The gap with vibrations is from one snapshot, so its difference from the gap at rest is noisy. A gap is at Γ. It passes over one filled level for every 20 anions, and up to as many empty ones that are spread over fewer than ten atoms. The optical permittivity is from r²SCAN in VASP.", "check_against_measurements": {"summary": "Barriers for holes were compared with 18 photoemission values from three groups, mostly of simple oxides on GaN. A change of insulator within one group's values was 0.63 eV off, against 1.03 eV for predicting no change, but among the metal oxides alone it was hardly better than predicting no change. Barriers for electrons failed the same check (1.6 eV off, no better than no change), and oxynitrides, the interface's own dipole and the other properties are unchecked.", "properties": {"barrier for holes": {"bar": "missed, with an error in a change of 0.63 eV, where 0.5 was allowed and predicting no change gives 1.03", "least_change_taken_as_resolved": "0.65 eV"}}, "failed": {"barrier for electrons": "an error in a change of 1.63 eV, against a bar of 0.50 and 1.60 for predicting no change"}}, "known_limit": "Against 12 measured cases on GaN and SiC, ten of this method's conduction edges were within about 0.8 eV, as often high as low. MgO's was about 3 eV too low, and that of an oxide of Al and Ti 1.5 eV too high. So a change in the barrier for electrons between insulators was no better than predicting none.", "caveats": ["By our own rule, a cell is partly crystallised if its cations' strongest Bragg peak is over half a perfect crystal's. Glassy ones have 0.15 to 0.4 of it, and some lie between.", "The hybrid's gaps of these glasses can miss those of real films by about 2 eV either way. Silica's is 9.9 eV against a measured 8.9 (Afanas'ev and Stesmans, 2000), and MgO's barriers on GaN are 2.3 eV for holes and 0.1 for electrons, against a measured 1.2 and 2.8 (Supardan and colleagues, 2019)."], "quench_ps": 13.8, "partly_crystallised": false, "density_g_cm3": 7.69, "optical_permittivity_zz": 3.372, "gap_ev": {"r2scan": 4.135, "hse06": 5.28, "dielectric_dependent_pbe0": 6.464, "dielectric_dependent_pbe0_with_vibrations": 6.227}, "cations": {"Al": {"anions_around": 4.25, "median_bond_angstrom": 1.782}, "Lu": {"anions_around": 6.321, "median_bond_angstrom": 2.24}}, "largest_force_left_ev_angstrom": 0.033, "structure_from_learned_potential": {"lattice_angstrom": [[11.032, 0.0, 0.0], [0.0, 11.032, 0.0], [0.0, 0.0, 11.032]], "sites_fractional": [["O", 0.1727, 0.8824, 0.1694], ["Lu", 0.444, 0.4584, 0.8755], ["O", 0.3752, 0.1385, 0.323], ["O", 0.4894, 0.4141, 0.6966], ["Lu", 0.6243, 0.3681, 0.1013], ["Lu", 0.7825, 0.424, 0.4927], ["O", 0.8082, 0.6839, 0.9282], ["Lu", 0.397, 0.5051, 0.1804], ["O", 0.9953, 0.7156, 0.077], ["O", 0.8508, 0.8352, 0.2355], ["Al", 0.542, 0.687, 0.0488], ["O", 0.7732, 0.3152, 0.2592], ["Lu", 0.5556, 0.9802, 0.0221], ["O", 0.9829, 0.4863, 0.9345], ["O", 0.9928, 0.9872, 0.9658], ["Al", 0.912, 0.5985, 0.0116], ["Al", 0.1305, 0.1719, 0.742], ["Lu", 0.1921, 0.977, 0.9814], ["O", 0.6566, 0.1473, 0.1069], ["Lu", 0.3572, 0.207, 0.1392], ["O", 0.3782, 0.5519, 0.3679], ["O", 0.4769, 0.9624, 0.5174], ["Lu", 0.2067, 0.6237, 0.4218], ["Al", 0.1453, 0.4383, 0.1807], ["O", 0.488, 0.9168, 0.817], ["O", 0.0626, 0.2463, 0.8696], ["O", 0.179, 0.1306, 0.1176], ["O", 0.2187, 0.4977, 0.0509], ["O", 0.2315, 0.8015, 0.9233], ["Lu", 0.163, 0.4384, 0.8629], ["Lu", 0.6589, 0.887, 0.2868], ["O", 0.0105, 0.0931, 0.6626], ["Al", 0.7582, 0.1554, 0.2342], ["O", 0.6947, 0.0738, 0.357], ["O", 0.7706, 0.4399, 0.6891], ["O", 0.1506, 0.4388, 0.4585], ["O", 0.4387, 0.3554, 0.0446], ["O", 0.8043, 0.1891, 0.804], ["O", 0.5809, 0.5513, 0.119], ["Lu", 0.1975, 0.7051, 0.0822], ["Lu", 0.6959, 0.5889, 0.8072], ["Al", 0.369, 0.3107, 0.6511], ["Al", 0.0694, 0.367, 0.5699], ["O", 0.1933, 0.2539, 0.6099], ["O", 0.9637, 0.844, 0.6822], ["O", 0.0255, 0.339, 0.1676], ["Lu", 0.5979, 0.8915, 0.6598], ["O", 0.7501, 0.9947, 0.9433], ["Lu", 0.8608, 0.7801, 0.5315], ["Lu", 0.8409, 0.123, 0.5255], ["O", 0.7522, 0.9953, 0.6456], ["O", 0.3132, 0.796, 0.3928], ["O", 0.519, 0.364, 0.2757], ["O", 0.2935, 0.5649, 0.8076], ["O", 0.4961, 0.9505, 0.2093], ["O", 0.1265, 0.5836, 0.2503], ["O", 0.3951, 0.3219, 0.4884], ["Lu", 0.8437, 0.8491, 0.0381], ["Al", 0.6041, 0.6649, 0.5302], ["O", 0.5787, 0.1654, 0.8843], ["O", 0.5252, 0.6528, 0.8875], ["O", 0.3913, 0.6913, 0.1062], ["Al", 0.7278, 0.1585, 0.948], ["O", 0.2609, 0.3492, 0.2407], ["O", 0.8299, 0.2847, 0.022], ["Lu", 0.2298, 0.2414, 0.4024], ["O", 0.602, 0.5155, 0.48], ["Al", 0.479, 0.438, 0.4127], ["Lu", 0.9412, 0.6604, 0.2794], ["O", 0.8588, 0.5966, 0.4413], ["Lu", 0.0148, 0.9539, 0.291], ["O", 0.0468, 0.7665, 0.4193], ["O", 0.8537, 0.53, 0.1462], ["O", 0.4668, 0.1764, 0.6512], ["Lu", 0.4053, 0.0995, 0.8172], ["O", 0.9214, 0.9621, 0.4583], ["O", 0.6646, 0.7844, 0.4429], ["Lu", 0.5231, 0.1482, 0.4576], ["O", 0.6815, 0.2491, 0.5342], ["Lu", 0.0085, 0.1712, 0.052], ["O", 0.6425, 0.8097, 0.0843], ["O", 0.9027, 0.0933, 0.2027], ["O", 0.3109, 0.3035, 0.8079], ["O", 0.0427, 0.432, 0.7078], ["O", 0.703, 0.7096, 0.655], ["Lu", 0.8923, 0.9954, 0.7852], ["Lu", 0.3157, 0.9501, 0.2822], ["Lu", 0.0979, 0.9305, 0.5706], ["Al", 0.8757, 0.3749, 0.154], ["O", 0.2584, 0.8332, 0.6337], ["Al", 0.3769, 0.8365, 0.5286], ["O", 0.9379, 0.2975, 0.5108], ["O", 0.1606, 0.0393, 0.4007], ["O", 0.4737, 0.7299, 0.6014], ["O", 0.6466, 0.4167, 0.8986], ["Lu", 0.6332, 0.2842, 0.7248], ["Lu", 0.3524, 0.7457, 0.7896], ["O", 0.3772, 0.0574, 0.0084], ["Lu", 0.8979, 0.3585, 0.818], ["O", 0.2175, 0.052, 0.7963]]}, "structure_after_r2scan": {"lattice_angstrom": [[11.162, -0.256, -0.122], [-0.256, 10.961, -0.205], [-0.122, -0.205, 10.924]], "sites_fractional": [["O", 0.1752, 0.8843, 0.1633], ["Lu", 0.4457, 0.4634, 0.88], ["O", 0.3791, 0.1389, 0.3191], ["O", 0.4832, 0.4107, 0.7027], ["Lu", 0.6264, 0.3812, 0.1054], ["Lu", 0.7817, 0.4238, 0.4911], ["O", 0.809, 0.6833, 0.9295], ["Lu", 0.3973, 0.5141, 0.1828], ["O", 0.9943, 0.7183, 0.0828], ["O", 0.8488, 0.8317, 0.2391], ["Al", 0.5409, 0.6931, 0.0468], ["O", 0.7748, 0.3166, 0.2614], ["Lu", 0.5513, 0.9832, 0.0228], ["O", 0.9856, 0.4906, 0.9335], ["O", 0.9918, 0.9842, 0.967], ["Al", 0.9098, 0.5983, 0.0115], ["Al", 0.1425, 0.184, 0.7461], ["Lu", 0.1876, 0.9739, 0.9778], ["O", 0.6566, 0.1464, 0.104], ["Lu", 0.3594, 0.2129, 0.1395], ["O", 0.3789, 0.5555, 0.3755], ["O", 0.4837, 0.9594, 0.5251], ["Lu", 0.2055, 0.6322, 0.4304], ["Al", 0.1464, 0.4405, 0.193], ["O", 0.4796, 0.9126, 0.8202], ["O", 0.0652, 0.2439, 0.8793], ["O", 0.1778, 0.1318, 0.1212], ["O", 0.2182, 0.498, 0.0612], ["O", 0.2271, 0.7973, 0.9186], ["Lu", 0.1628, 0.4361, 0.8736], ["Lu", 0.6602, 0.8837, 0.2856], ["O", 0.0093, 0.1085, 0.6671], ["Al", 0.7585, 0.1541, 0.234], ["O", 0.6984, 0.0733, 0.3577], ["O", 0.7745, 0.4405, 0.6925], ["O", 0.1511, 0.4415, 0.4561], ["O", 0.4383, 0.3594, 0.0422], ["O", 0.7961, 0.1872, 0.7937], ["O", 0.5787, 0.5632, 0.122], ["Lu", 0.1946, 0.7044, 0.0802], ["Lu", 0.6956, 0.5878, 0.8037], ["Al", 0.363, 0.3059, 0.6477], ["Al", 0.0724, 0.3629, 0.5635], ["O", 0.1941, 0.2525, 0.5976], ["O", 0.9716, 0.8509, 0.6845], ["O", 0.0233, 0.3412, 0.1758], ["Lu", 0.6005, 0.8878, 0.6713], ["O", 0.7502, 0.9937, 0.9354], ["Lu", 0.8572, 0.7931, 0.5344], ["Lu", 0.8395, 0.1234, 0.5312], ["O", 0.7626, 0.9754, 0.6381], ["O", 0.3206, 0.7939, 0.3834], ["O", 0.5161, 0.3712, 0.2719], ["O", 0.2943, 0.5582, 0.8116], ["O", 0.4982, 0.9485, 0.2099], ["O", 0.1229, 0.589, 0.2556], ["O", 0.3957, 0.3197, 0.4867], ["Lu", 0.8434, 0.8529, 0.0401], ["Al", 0.6028, 0.664, 0.5282], ["O", 0.5773, 0.1609, 0.8792], ["O", 0.5267, 0.655, 0.8844], ["O", 0.3911, 0.6954, 0.0995], ["Al", 0.7268, 0.1568, 0.9429], ["O", 0.2631, 0.3528, 0.2415], ["O", 0.8334, 0.2796, 0.0178], ["Lu", 0.2317, 0.2364, 0.396], ["O", 0.6027, 0.5103, 0.4862], ["Al", 0.4743, 0.4385, 0.4136], ["Lu", 0.9395, 0.6626, 0.283], ["O", 0.8558, 0.6004, 0.4437], ["Lu", 0.0183, 0.9549, 0.2941], ["O", 0.0484, 0.7761, 0.4189], ["O", 0.8466, 0.5248, 0.1406], ["O", 0.4586, 0.175, 0.6491], ["Lu", 0.4002, 0.0924, 0.8121], ["O", 0.9285, 0.9704, 0.4599], ["O", 0.6612, 0.7798, 0.4383], ["Lu", 0.5235, 0.1428, 0.4587], ["O", 0.6793, 0.246, 0.5379], ["Lu", 0.0093, 0.1699, 0.057], ["O", 0.6439, 0.8182, 0.0808], ["O", 0.8982, 0.0881, 0.2011], ["O", 0.2936, 0.2876, 0.8016], ["O", 0.0523, 0.4183, 0.7093], ["O", 0.7018, 0.7129, 0.6566], ["Lu", 0.8983, 0.001, 0.7857], ["Lu", 0.3204, 0.9478, 0.2784], ["Lu", 0.1078, 0.9395, 0.5815], ["Al", 0.8764, 0.3725, 0.154], ["O", 0.2585, 0.8133, 0.6206], ["Al", 0.3833, 0.8306, 0.5251], ["O", 0.9334, 0.3006, 0.5059], ["O", 0.1697, 0.0368, 0.4044], ["O", 0.4751, 0.7267, 0.6003], ["O", 0.6442, 0.4209, 0.9016], ["Lu", 0.6279, 0.2864, 0.7276], ["Lu", 0.3497, 0.7413, 0.7881], ["O", 0.3732, 0.059, 0.0061], ["Lu", 0.9032, 0.3537, 0.812], ["O", 0.2092, 0.0424, 0.7782]]}, "run_times": ["r²SCAN and HSE06 on the channel's crystal in our DFT code (8 atoms): 8 s on 16 vCPUs (Intel Xeon).", "melt, quench and vibrations of the glass with PET-MAD, 6 runs (100 atoms): 756 to 827 s each on 4 vCPUs (Intel Xeon).", "r²SCAN relaxation of the glass in our DFT code, 6 runs (100 atoms): 204 to 992 s each on 16 vCPUs (AMD EPYC, Intel Xeon).", "levels of the glass in our DFT code, once with HSE06 and twice with dielectric-dependent PBE0, 6 runs (100 atoms): 397 to 577 s each on 16 vCPUs (AMD EPYC).", "melt and quench of the insulator on the channel with PET-MAD, 10 runs (280 atoms): 597 to 1,494 s each on 16 vCPUs (AMD EPYC, Intel Xeon).", "r²SCAN relaxation of the stack in our DFT code, 10 runs (376 atoms): 216 to 457 s each on 16 vCPUs (AMD EPYC, Intel Xeon)."]}